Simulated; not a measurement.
{"formula": "TiPdGe", "space_group": "P-62m", "property": "phonon spectrum", "method": {"name": "harmonic phonons by finite displacements in r²SCAN", "program": "The DFT code for the forces and phonopy 4.13 for the interpolation, with our own scripts for the force constants and sums", "known_error": "In our tests on crystals that r²SCAN makes metals without moments, the entropy at 298 K was typically 2% from the measured one and at worst 13% too low (13 crystals), the highest optical frequency at Γ, without any longitudinal shift, typically 4% and at worst 14% (14), and the zone's boundary wasn't tested."}, "notes": ["The force constants are from frozen waves at 6 distinct wavevectors, on a superlattice that is at least 13 Å across.", "The electrons are smeared by 0.15 eV, which weakens any anomaly that comes from the Fermi surface.", "The sums over the modes are given whether or not the crystal survives to each temperature, and leave out anharmonicity, thermal expansion and the electrons' part.", "The k-points can move a metal's low modes far: in our tests a denser mesh raised one by half in one metal, and made a large imaginary one real in another.", "An instability that the Fermi surface causes between the calculated wavevectors could be missed, as could a weak one to a uniform strain.", "The Debye temperature is that of a Debye spectrum with the same mean frequency, and can lie far from the usual one, which rests on the sound waves.", "The dispersion's lines are in the reciprocal axes of the conventional cell, and run from Γ up to the wave that doubles the primitive cell. A point with * is interpolated, which is least sure for the lowest branches, and can make a real mode imaginary.", "The remaining notes are on the crystal's structure and ground state.", "A real form can lie above another if it is made at high pressure or temperature. DFT can also misrank two forms, as r²SCAN puts rutile above anatase, and hcp Co above bcc."], "caution": "The crystal's structure or ground state is in some doubt; see the notes after the results.", "values": {"has_imaginary_modes": false, "highest_frequency_cm-1": 284, "optical_frequencies_at_gamma_cm-1": [82, 82, 82, 92, 92, 139, 153, 153, 162, 176, 185, 185, 196, 196, 217, 218, 230, 230, 242, 252, 255, 255, 260, 260], "frequencies_at_zone_boundary_cm-1": {"L": [52, 71, 90, 98, 104, 119, 120, 123, 141, 148, 153, 167, 172, 172, 191, 192, 203, 207, 224, 229, 239, 244, 247, 261, 262, 273, 283], "M": [58, 62, 77, 86, 87, 92, 101, 128, 129, 137, 145, 161, 176, 177, 187, 190, 194, 205, 225, 225, 231, 243, 243, 256, 258, 259, 266], "A": [82, 82, 93, 93, 113, 124, 127, 127, 138, 146, 167, 169, 169, 174, 174, 191, 191, 212, 225, 236, 236, 241, 241, 246, 274, 280, 280]}, "dispersion_cm-1": {"(ζ, 0, 0)": {"ζ = 0": [0, 0, 0, 82, 82, 82, 92, 92, 139, 153, 153, 162, 176, 185, 185, 196, 196, 217, 218, 230, 230, 242, 252, 255, 255, 260, 260], "ζ = 1/4*": [40, 42, 75, 82, 87, 89, 89, 90, 137, 146, 154, 160, 171, 184, 185, 194, 208, 211, 213, 226, 231, 243, 249, 255, 256, 260, 263], "ζ = 1/2": [58, 62, 77, 86, 87, 92, 101, 128, 129, 137, 145, 161, 176, 177, 187, 190, 194, 205, 225, 225, 231, 243, 243, 256, 258, 259, 266]}, "(ζ, ζ, 0)": {"ζ = 0": [0, 0, 0, 82, 82, 82, 92, 92, 139, 153, 153, 162, 176, 185, 185, 196, 196, 217, 218, 230, 230, 242, 252, 255, 255, 260, 260], "ζ = 1/3*": [59, 76, 82, 82, 85, 85, 116, 116, 133, 133, 149, 174, 174, 174, 186, 186, 192, 196, 228, 228, 235, 235, 243, 256, 261, 261, 262], "ζ = 1/2": [58, 62, 77, 86, 87, 92, 101, 128, 129, 137, 145, 161, 176, 177, 187, 190, 194, 205, 225, 225, 231, 243, 243, 256, 258, 259, 266]}, "(0, 0, ζ)": {"ζ = 0": [0, 0, 0, 82, 82, 82, 92, 92, 139, 153, 153, 162, 176, 185, 185, 196, 196, 217, 218, 230, 230, 242, 252, 255, 255, 260, 260], "ζ = 1/4": [66, 66, 80, 80, 98, 113, 113, 126, 130, 147, 156, 156, 159, 187, 187, 190, 190, 207, 231, 231, 234, 236, 253, 253, 260, 270, 270], "ζ = 1/2": [82, 82, 93, 93, 113, 124, 127, 127, 138, 146, 167, 169, 169, 174, 174, 191, 191, 212, 225, 236, 236, 241, 241, 246, 274, 280, 280]}}, "density_of_states": {"bin_width_cm-1": 20, "percent_of_modes": [0, 0, 3, 7, 9, 6, 7, 9, 10, 10, 8, 10, 11, 9, 1]}, "mean_frequency_cm-1": 174, "mean_frequency_by_element_cm-1": {"Ti": 196, "Pd": 133, "Ge": 192}, "debye_temperature_of_the_mean_frequency_K": 333, "widest_gap_cm-1": 0, "zero_point_energy_meV_per_atom": 32.3, "vibrational_free_energy_meV_per_atom": {"50 K": 32, "100 K": 28, "200 K": 11, "298 K": -18, "600 K": -149, "1000 K": -381}, "vibrational_entropy_J_per_K_mol_atoms": {"50 K": 2.9, "100 K": 10.3, "200 K": 23.4, "298 K": 32.4, "600 K": 49.3, "1000 K": 61.9}, "isochoric_heat_capacity_J_per_K_mol_atoms": {"50 K": 6.4, "100 K": 15.2, "200 K": 21.7, "298 K": 23.4, "600 K": 24.5, "1000 K": 24.8}, "isochoric_specific_heat_at_298_K_J_per_g_K": 0.309, "mean_on_site_force_constant_N_per_m": {"Ti": 114, "Pd": 134, "Ge": 178}, "rms_displacement_along_one_axis_at_298_K_Å": {"Ti": 0.077, "Pd": 0.084, "Ge": 0.077}, "rms_displacement_along_one_axis_at_0_K_Å": {"Ti": 0.044, "Pd": 0.038, "Ge": 0.039}, "rms_displacement_by_axis_at_298_K_Å": {"Ti": {"c": 0.077, "perpendicular to c": 0.077}, "Pd": {"c": 0.101, "perpendicular to c": 0.074}, "Ge": {"c": 0.073, "perpendicular to c": 0.078}}}, "structure": {"cell": {"a": 6.595, "c": 3.714}, "sites": [["Ti", "3f", 0.4118, 0, 0], ["Pd", "3g", 0.7404, 0, 0.5], ["Ge", "1a", 0, 0, 0], ["Ge", "2d", "1/3", "2/3", 0.5]], "relaxed_in": "r²SCAN", "starting_structure": "a measured one from the Crystallography Open Database"}, "ground_state": {"method": "r²SCAN", "program": "dft", "energy_above_hull_meV_per_atom": 30, "magnetic_order": "none"}, "notes_on_the_results": {"notes": ["The zone's boundary is listed only where a wave doubles the cell. The softest mode there has 55% of its kinetic energy on Pd and 38% on Ge. Ge moves furthest.", "The spectrum has no gap wider than 6 cm⁻¹.", "The remaining notes are on the crystal's structure and ground state.", "The crystal lies 30 meV per atom above another structure of this formula, one from the Materials Project in space group Pnma."]}, "run_times": {"this_property": ["r²SCAN single point (9 atoms, 1,024 k-points): 51 s on 4 vCPUs (Intel Xeon).", "r²SCAN single point, 39 runs: from 26 s (9 atoms, 1,024 k-points) to 10 min (36 atoms, 256 k-points) on 16 vCPUs, summing to 2.2 h.", "phonopy, phonon spectrum and thermal properties from given force constants (9 atoms): 2 s on 4 vCPUs (AMD EPYC).", "phonopy, phonon density of states from given force constants (9 atoms): 2 s on 4 vCPUs (AMD EPYC).", "phonopy, phonon dispersion from given force constants (9 atoms): 3 s on 4 vCPUs (AMD EPYC).", "Together these used 36 vCPU-hours."]}}